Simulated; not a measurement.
{"formula": "HoRh", "space_group": "Pm-3m", "property": "surface energy and work function", "of": {"face": "(1 0 0)", "terminations": ["Ho, with Rh at 1.69 Å beneath it as cut", "Rh, with Ho at 1.69 Å beneath it as cut"]}, "method": {"name": "r²SCAN on a slab", "program": "our DFT code", "known_error": "In our r²SCAN tests, work functions were 0.2 eV too low on average and up to 0.7 (37 faces of 16 crystals), and five elements' mean surface energies within 21% of measurement; compounds' are untested."}, "notes": ["The surface stress is rough: in our test on one face of a metal, it went from 0.8 to 1.9 N/m with the mesh and the thickness.", "The cut breaks 35.0 Ho–Rh (2.93 Å), 8.7 Ho–Ho (3.38 Å) and 8.7 Rh–Rh (3.38 Å) bonds per nm², for the two new faces together.", "The slab's two sides differ, so its energy and stress are their means, and any pair of numbers is in the order of the terminations.", "The slab is bare and stoichiometric. A learned potential (PET-OMat) chose its cut and starting positions, from which r²SCAN relaxed it, with its middle held. A reconstruction may have been missed, and no other thickness was tried.", "The remaining notes are on the crystal's structure and ground state.", "Ho is calculated as trivalent, with its 4f electrons held in the core, so their moment and levels are left out. Its PAW file is pslibrary's, regenerated with an added f projector that was set by agreement with VASP."], "values": {"mean_surface_energy_J_per_m2": 2.07, "work_function_eV": [3.48, 4.05], "mean_tensile_surface_stress_averaged_over_directions_N_per_m": -0.9, "outer_atoms_move_out_from_slab_middle_A": [{"Ho": -0.08}, {"Rh": -0.44}]}, "structure": {"cell": {"a": 3.381}, "sites": [["Ho", "1a", 0, 0, 0], ["Rh", "1b", 0.5, 0.5, 0.5]], "relaxed_in": "r²SCAN", "starting_structure": "a measured one from the Crystallography Open Database", "slab": {"atoms": 10, "thickness_A": 16.9, "surface_cell": {"a": 3.38, "b": 3.38, "gamma": 90.0}}}, "ground_state": {"method": "r²SCAN", "program": "our DFT code", "energy_above_hull_meV_per_atom": 0, "magnetic_order_without_4f_moments": "none"}, "notes_on_the_results": {"notes": ["Another cut of this face gives 1.75 J/m².", "Another cut of this face gives 1.83 J/m²."]}, "run_times": {"this_property": ["The learned potential PET-OMat, first guess at the structure, which DFT may not use (2 atoms): 9 s on 4 vCPUs (AMD EPYC).", "The learned potential PET-OMat, screening and relaxations of candidate slabs, 3 runs (at most 112 atoms): from 13 s (1 face) to 42 s (7 faces) on 16 vCPUs, summing to 73 s.", "Our DFT code, r²SCAN relaxation in a fixed cell, 6 runs (cell with vacuum): from 14 s (20 atoms, 64 k-points, 4 steps) to 63 s (32 atoms, 40 k-points, 6 steps) on 16 vCPUs (AMD EPYC), summing to 2.4 min.", "Our DFT code, r²SCAN single point, 5 runs (cell with vacuum): from 19 s (14 atoms, 192 k-points) to 61 s (32 atoms, 84 k-points) on 16 vCPUs (AMD EPYC), summing to 2.4 min.", "Our DFT code, r²SCAN single point, 6 runs: from 10 s (2 atoms, 5,120 k-points) to 1.7 min (4 atoms, 2,856 k-points) on 4 vCPUs (AMD EPYC), summing to 3.4 min.", "Together these used 1.8 vCPU-hours.", "These runs were for 6 cuts of its faces together."]}}